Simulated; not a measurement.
{"formula": "Dy2V2O7", "space_group": "Fd-3m", "property": "electric field gradients and quadrupole couplings", "method": {"name": "r²SCAN+U (U = 1 eV on V)", "program": "our DFT code", "known_error": "In our tests on 74 crystals, none a known magnet or with a U, 83 quadrupole couplings lay typically 10% from the measured ones, but small ones can be far off, and in four salts with nearly degenerate d orbitals Fe's Mössbauer splittings were mostly 1.6 to 3 times too large."}, "notes": ["The gradients are for atoms at rest. Vzz is the tensor's principal value of largest size. A coupling is the size of eQVzz/h, for the isotope's tabulated quadrupole moment Q (Stone, IAEA, INDC(NDS)-0833, 2021). A site's number counts its element's sites in the structure's order.", "The gradients are those of the magnetic state, whose order, uneven filling of the orbitals or slight distortion can give a site a gradient or an asymmetry that the structure's symmetry forbids. Where it makes a site's atoms differ, the largest is given. An NQR line leaves out the hyperfine field of that order, which would split it.", "Any hyperfine field from the 4f moments of Dy is left out.", "The remaining notes are on the crystal's structure and ground state.", "Dy is calculated as trivalent, with its 4f electrons held in the core, so their moment and levels are left out. Its PAW file is pslibrary's, regenerated with an added f projector that was set by agreement with VASP.", "r²SCAN+U can choose the wrong magnetic order, or give one to a crystal that really has none.", "A U can give moments to a compound with one d electron that really has none, as it does the metal SrVO₃, and VO₂, whose ions really pair."], "caution": "The crystal's structure or ground state is in some doubt; see the notes after the results.", "values": {"sites": {"Dy": {"Vzz_1e21_V_per_m2": null}, "V": {"Vzz_1e21_V_per_m2": -7.31, "asymmetry": 0.0, "Vzz_axis": "along ⟨111⟩", "isotope": "51V", "quadrupole_coupling_size_MHz": 9.19, "highest_NQR_line_MHz": 1.97}, "O1": {"Vzz_1e21_V_per_m2": 0.0}, "O2": {"Vzz_1e21_V_per_m2": 2.23, "asymmetry": 0.11, "isotope": "17O", "quadrupole_coupling_size_MHz": 1.38, "highest_NQR_line_MHz": 0.413}}}, "structure": {"origin_choice": 2, "cell": {"a": 9.994}, "sites": [["Dy", "16c", 0, 0, 0], ["V", "16d", 0.5, 0.5, 0.5], ["O", "8a", 0.125, 0.125, 0.125], ["O", "48f", 0.4197, 0.125, 0.125]], "relaxed_in": "r²SCAN+U (U = 1 eV on V)", "starting_structure": "a calculated one from the Materials Project"}, "ground_state": {"method": "r²SCAN+U", "program": "our DFT code", "energy_above_hull_meV_per_atom": 46, "magnetic_order_without_4f_moments": "ferromagnetic"}, "notes_on_the_results": {"notes": ["In 10²¹ V/m², Vzz comes out as −29.8 (asymmetry 0.00) at Dy. That isn't given as a value, since the 4f electrons are frozen as a round shell, which leaves out their own gradient.", "Among the atoms of V, Vzz lies along 4 different directions.", "By Löwdin's projections, V's d orbitals hold 3.09 electrons, and dxy + dx²−y² − (dxz + dyz)/2 − dz² is −0.61, with z along the axis of Vzz. These counts move charge from anions to cations, so they compare only between sites with like neighbours, and to about 0.03 electron. A positive imbalance makes Vzz more positive, but uneven p orbitals, which aren't counted, often outweigh it.", "The remaining notes are on the crystal's structure and ground state.", "Learned potentials relaxed some other structures of this formula and put them higher, and DFT didn't calculate them, so one may still be lower.", "The electrons with a U may settle in several states, and this is the lowest that a search found in this cell."]}, "run_times": {"this_property": ["Our DFT code, r²SCAN+U single point with electric field gradients (22 atoms, 6×6×6 k-mesh, spin-polarised): 34 s on 4 vCPUs (AMD EPYC).", "Our DFT code, r²SCAN+U single point (22 atoms, 6×6×6 k-mesh, spin-polarised): 36 s on 4 vCPUs (AMD EPYC).", "Together these used 4.7 vCPU-minutes."]}}